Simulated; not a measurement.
{"formula": "Mn4Ta2O9", "space_group": "P-3c1", "property": "pair of antisites", "of": {"defect": "Mn and Ta on each other's sites", "charge": 0}, "method": {"name": "r²SCAN+U (U = 1.7 eV on Mn) supercell, relaxed in a fixed cell", "program": "dft", "known_error": "It wasn't checked against measurement; in our tests larger cells changed it by up to 0.52 eV, and may change it by more where the two atoms aren't neighbours or leave their sites."}, "notes": ["Two nearby atoms of unlike elements, from among Mn and Ta, were exchanged in an antiferromagnetic supercell of 120 atoms that repeats every 10.6 Å, and all atoms were relaxed in the fixed cell.", "Only the neutral defect was calculated, though in a crystal with a gap a charged one may cost less.", "An element's sites are numbered in the order in which the structure lists them.", "The values leave out spin–orbit coupling.", "The remaining notes are on the crystal's structure and ground state.", "In our tests on oxides of divalent Mn or Ni, the gap in r²SCAN with a U was mostly too narrow, by up to 1.8 eV.", "r²SCAN+U can choose the wrong magnetic order, or give one to a crystal that really has none."], "caution": "Some of these results are doubtful; see the notes after them.", "structure": {"cell": {"a": 5.324, "c": 14.351}, "sites": [["Mn", "4d", "1/3", "2/3", 0.0185], ["Mn", "4d", "1/3", "2/3", 0.3036], ["Ta", "4c", 0, 0, 0.1432], ["O", "6f", 0.2769, 0, 0.25], ["O", "12g", 0.0274, 0.3353, 0.9139]], "relaxed_in": "r²SCAN+U (U = 1.7 eV on Mn)", "starting_structure": "a calculated one from the Materials Project"}, "values": {"energy_to_exchange_two_nearby_atoms_eV": 1.48}, "ground_state": {"method": "r²SCAN+U", "program": "dft", "energy_above_hull_meV_per_atom": 0, "magnetic_order": "antiferromagnetic"}, "notes_on_the_results": {"notes": ["The cheapest pair is Mn2–Ta (3.17 Å), whose exchange takes 1.48 eV.", "The mean distance to the atoms that were nearest to each site goes from 2.21 to 2.01 Å with Ta on Mn2's site (6 O, which end at 1.87 to 2.20 Å) and from 2.01 to 2.25 Å with Mn on Ta's site (6 O, which end at 2.01 to 2.63 Å). Those atoms are each site's nearest before the swap, and needn't be so afterwards. The distances that shorten by 0.4 Å or more, to under 3.6 Å, are 2 O–O from 3.36 to 2.93 Å.", "The exchanged atoms' moments: Mn +4.0 μB, against +4.1 on its own site. Each is counted in a sphere whose size follows the atom's shortest bond, so part of a change can come from that. The crystal's gap in r²SCAN+U is 3.14 eV, and the swap leaves 3.0 electrons in it, about 0.5 eV above the valence band. Further filled levels lie up to about 0.3 eV above the valence band.", "With a U, electrons can settle in several states. Those beside the swap weren't fully searched, and no start moved an electron between atoms, so a lower state may have been missed.", "A learned potential (PET-OMat) gave DFT its first guesses, and found no other low minimum by pushing the atoms around this pair, leaving aside any in which it goes back. Also relaxed: Mn1–Ta (3.56 Å), 0.87 eV higher. A further pair was relaxed only with that potential, which puts Mn1–Ta (3.85 Å) higher, though it can misrank them."]}, "run_times": {"this_property": ["The learned potential PET-OMat, relaxations of a supercell with an antisite pair (120 atoms, 3 defect positions): 1.9 min on 16 vCPUs (AMD EPYC).", "r²SCAN+U relaxation in a fixed cell, 3 runs (120 atoms, 9 k-points, spin-polarised): from 2.0 min (5 steps) to 5.7 min (7 steps) on 16 vCPUs, summing to 9.7 min.", "r²SCAN+U single point, 7 runs (120 atoms, spin-polarised): from 70 s to 5.3 min (both of those: 9 k-points) on 16 vCPUs, summing to 17 min.", "r²SCAN+U single point (30 atoms, 72 k-points, spin-polarised): 23 s on 16 vCPUs (AMD EPYC).", "r²SCAN+U single point (30 atoms, 36 k-points, spin-polarised): 49 s on 4 vCPUs (Intel Xeon Platinum 8375C).", "Together these used 7.7 vCPU-hours.", "Its runs, timed or not, include those on the perfect crystal."]}}